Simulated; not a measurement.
{"step": "C2H5* → CH3CH* + H*", "face": "Ir(100)", "about": "Part of a network of reactions for the thermal atomic layer deposition of Ir on itself. The slab was cut from the crystal at rev-vdW-DF2's lattice (a = 3.859 Å), and is 7.7 Å thick, with its lowest 60% of atoms held. In rev-vdW-DF2 its surface energy is 22% above that of the lowest face that was tried, (111). In rev-vdW-DF2's tests of this slab with Cl, CO and an adatom, a finer k-mesh than the energies' moved an energy of adsorption by up to 0.009 eV (0.5%), a wider cell (where the site was the same) by 0.02 eV (0.9%), and more held layers by 0.06 eV (3.3%), where the percentages are of those energies' mean size. This face is as it was cut. A real clean Ir(100) takes on a denser, nearly hexagonal top layer, which many adsorbates undo, and which wasn't calculated.", "method": "Plane-wave PAW DFT in our DFT code. rev-vdW-DF2 made the structures and vibrations, from starts that learned potentials proposed, and r²SCAN+rVV10, optB88-vdW and RPBE are single points on those structures. optB88-vdW is close kin to rev-vdW-DF2, so their agreement shows little, and RPBE has no dispersion, so it binds large fragments too weakly. A star marks what is adsorbed. Each fragment is alone in its cell on a clean face, where a film that grows is crowded and rough. Energies are electronic, with no zero-point energy unless they say so. The slab is Ir80, with its lowest 48 atoms held, in a cell of 1.19 nm² by 25 Å, with a dipole correction. Its k-mesh is 2×2 shifted for structures and 3×3 shifted for energies, which are extrapolated from a Gaussian smearing of 0.2 eV. Each energy had a search for lower electronic states. rev-vdW-DF2's also tested for a magnet, and the other methods have spin only where it found one. Wavenumbers are with the slab held still, so by the reduced mass the stretch of a bond to one of its atoms is too low, by up to about half where that atom is much the lighter. Reactants and products are each at their lowest found, and apart, from runs that aren't among those timed here. Atoms count as bonded within 1.22 times the sum of their covalent radii plus 0.1 Å, and hollows of different stacking aren't told apart.", "search": "The learned potential PET-MAD began 18 scans and 40 guesses with the bonds half made, and refined the lowest, which it also tried at 24 other places. Another learned potential climbed from 32 copies of the lowest tops. DFT tried 1 of the lowest paths, and a lower one may exist. Moves between sites and conformers are taken to be faster than the step. One calculator jumped between all these structures, which is the likely cause of any warning on its trajectory's energy.", "known_errors": ["Against 15 barriers of small molecules on Ru, Rh, Ir and NiAl, derived from measurements (three are those of functionals that match molecular beams, one of them RPBE), the mean absolute error was 0.41 eV (46% of the mean size) in rev-vdW-DF2, 0.50 (55%) in r²SCAN+rVV10, 0.35 (39%) in optB88-vdW and 0.16 (18%) in RPBE. On average rev-vdW-DF2 put the 7 from the gas 0.56 eV (77%) too low, the 5 splittings on the surface 0.29 eV (31%) too low and the 3 recombinations 0.28 eV (22%) too high. In rev-vdW-DF2, 29 differences between them of over 0.2 eV (0.87 on average) were 58% off, and 86% had the right sign. So rev-vdW-DF2 missed our pass mark (0.2 eV and 25%, with differences under 50% off and 85% right in sign). RPBE met it. Trends between faces are barely tested. No measured case had a halogen, a precursor or a large ligand, or was on Mo or a silicide.", "A random 162 steps were searched again on PET-MAD alone, about three times as hard and from another seed. In rev-vdW-DF2 its top was over 0.1 eV lower (about 14% of a typical barrier) in 24, and that much higher in 11. Only 10 of the lower ones were converged saddles that lead to the products, and those were at most 0.5 eV lower.", "As a test of the program alone, VASP made r²SCAN+rVV10 single points on the same structures for 1099 steps of smaller fragments without spin. Its barriers differed from our DFT code's by a mean 0.004 eV (0.6% of their mean size), and by at most 0.03."], "outcome": "The top is a saddle that was converged on DFT's forces, with a negative curvature along its mode. DFT relaxations from its two sides gave the structures before and after it. Those could stop at 0.05 eV/Å, so either may be a shelf and no true minimum.", "top_above_the_reactants_eV": {"rev-vdW-DF2": 0.11, "r²SCAN+rVV10": 0.05, "optB88-vdW": 0.19, "RPBE": 0.21, "range": "0.16 eV, 114% of their mean size (0.14 eV without RPBE)"}, "reaction_energy_eV": {"rev-vdW-DF2": -0.49, "r²SCAN+rVV10": -0.6, "optB88-vdW": -0.41, "RPBE": -0.37, "range": "0.23 eV, 49% of their mean size (0.19 eV without RPBE)", "signs": "agree"}, "rates": {"about": "By transition-state theory, at kT/h over the highest in free energy of the top and the two sides, with no tunnelling, diffusion or count of equivalent paths. Where two fragments meet, a constant is per site, and is to be multiplied by both coverages. The adsorbate's atoms vibrate harmonically on a rigid slab, with imaginary modes and those under 50 cm⁻¹ raised to that, which understates the entropy of what is loosely bound.", "°C": [200, 300, 400], "forward": {"rev-vdW-DF2_zero_point_change_to_the_top_eV": -0.12, "rev-vdW-DF2_prefactor_over_the_top_at_300_°C_per_s": "1.9e+12", "log10_rate_constant_per_s": {"rev-vdW-DF2": [12.3, 12.4, 12.4], "r²SCAN+rVV10": [13.0, 12.9, 12.9], "optB88-vdW": [11.5, 11.7, 11.8], "RPBE": [11.3, 11.5, 11.7], "range": [1.7, 1.4, 1.2], "range_without_RPBE": [1.5, 1.2, 1.1]}}, "backward": {"rev-vdW-DF2_zero_point_change_to_the_top_eV": 0.01, "rev-vdW-DF2_prefactor_over_the_top_at_300_°C_per_s": "8.3e+12", "log10_rate_constant_per_s": {"rev-vdW-DF2": [6.3, 7.5, 8.3], "r²SCAN+rVV10": [5.8, 7.1, 8.0], "optB88-vdW": [6.3, 7.5, 8.4], "RPBE": [6.6, 7.8, 8.6], "range": [0.8, 0.7, 0.6], "range_without_RPBE": [0.5, 0.4, 0.4]}}}, "in_rev-vdW-DF2": {"apart": {"C2H5*": "C to 1 Ir", "CH3CH*": "C to 2 Ir", "H*": "H to 2 Ir"}, "along_the_path": {"before": {"eV_against_the_top_on_the_structures_mesh": -0.08, "parting_C1–H3_Å": 1.22, "bonded": "C to 2 Ir; H to 1 Ir"}, "top": {"eV_against_the_top_on_the_structures_mesh": 0.0, "parting_C1–H3_Å": 1.52, "bonded": "C to 2 Ir; H to 1 Ir"}, "after": {"eV_against_the_top_on_the_structures_mesh": -0.6, "parting_C1–H3_Å": 2.85, "bonded": "C to 2 Ir; H to 2 Ir"}}, "at_the_top": {"bonds_to_the_slab_Å": {"C1–Ir(s)": [2.07, 2.27], "H3–Ir(s)": [1.65]}, "own_bonds_Å": {"C1–H2": 1.1, "C1–C4": 1.51, "C4–H5": 1.1, "C4–H6": 1.1, "C4–H7": 1.1}, "bader_charge_e": -0.08, "bader_charges_e": {"C1": -0.22, "H2": 0.05, "H3": 0.0, "C4": 0.03, "H5": 0.02, "H6": 0.03, "H7": 0.01}, "work_function_eV": {"clean": 5.81, "with_it": 5.29}, "d_band_centre_of_the_bonded_atoms_when_clean_eV": -2.02, "largest_move_of_a_slab_atom_Å": 0.13, "wavenumbers_cm-1": "687i 96 142 210 268 293 470 522 922 956 1023 1030 1213 1341 1397 1407 1992 2885 2945 2965 2984", "structure_Å": "C1 0.00 0.00 1.77; H2 0.06 -1.00 2.22; H3 -1.52 -0.07 1.77; C4 0.16 1.09 2.80; H5 -0.58 0.99 3.62; H6 1.16 1.01 3.25; H7 0.05 2.10 2.37; Ir(s) 1.18 0.05 0.07; Ir(s) -1.57 0.06 0.13"}}, "run_times": ["a search for a fragment's poses with the learned potential PET-MAD (87 atoms): 182 s on 16 vCPUs (AMD EPYC).", "a search for a step's saddles with the learned potential PET-MAD (87 atoms): 878 s on 16 vCPUs (Intel Xeon).", "rev-vdW-DF2 search for a saddle and its ends in our DFT code, with the learned potential PET-MAD choosing the steps (87 atoms): 610 s on 16 vCPUs (AMD EPYC).", "rev-vdW-DF2 relaxation of a slab in our DFT code (80 atoms): 58 s on 16 vCPUs (Intel Xeon).", "rev-vdW-DF2 single point on a slab in our DFT code, with a search for lower electronic states, 3 runs (80 to 87 atoms): 29 to 765 s each on 16 vCPUs (AMD EPYC).", "r²SCAN+rVV10 single point on a slab in our DFT code, with a search for lower electronic states, 2 runs (80 to 87 atoms): 193 to 215 s each on 16 vCPUs (AMD EPYC).", "optB88-vdW single point on a slab in our DFT code, with a search for lower electronic states, 2 runs (80 to 87 atoms): 49 to 67 s each on 16 vCPUs (AMD EPYC).", "RPBE single point on a slab in our DFT code, with a search for lower electronic states, 2 runs (80 to 87 atoms): 56 to 249 s each on 16 vCPUs (AMD EPYC, Intel Xeon).", "searches for saddles and their ends with a learned potential, and not DFT (87 atoms): 11 s on one shared H100.", "rev-vdW-DF2 force constants of an adsorbate by finite differences in our DFT code, 2 runs (87 atoms): 570 to 993 s each on 16 vCPUs (AMD EPYC, Intel Xeon)."]}